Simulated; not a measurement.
{"formula": "Li3GdSb2", "space_group": "P-3m1", "property": "phonon spectrum", "method": {"name": "harmonic phonons by finite displacements in r²SCAN", "program": "The DFT code for the forces and phonopy 4.13 for the interpolation, with our own scripts for the force constants and sums", "known_error": "In our tests of r²SCAN on magnetic insulators, mostly with a U, the highest optical frequency at Γ, without any longitudinal shift, was typically 1% from the measured one and at worst 35% (17 crystals), and the entropy, which lacks the spins' part, up to 22% too low (4)."}, "notes": ["The force constants are from frozen waves at 6 distinct wavevectors, on a superlattice that is at least 9 Å across.", "Its magnetic state has less symmetry than its space group, as has any distortion that comes with it, which can split modes, and where it makes two kinds of one named point, the softer is listed.", "On a superlattice under 10 Å across the displacements may be off by 5% or more, since it has few of the long waves on which they rest.", "The sums over the modes are given whether or not the crystal survives to each temperature, and leave out anharmonicity, thermal expansion and the spins' part.", "An instability between the calculated wavevectors could be missed, as could a weak one to a uniform strain.", "The Debye temperature is that of a Debye spectrum with the same mean frequency, and can lie far from the usual one, which rests on the sound waves.", "The dispersion's lines are in the reciprocal axes of the conventional cell, and run from Γ up to the wave that doubles the primitive cell. A point with * is interpolated, which is least sure for the lowest branches, and can make a real mode imaginary. On a superlattice under 10 Å across, a low mode with * can be off by half or more, as one was in our test of HfVGe. The moments make some equivalent directions unlike. Each line is only one of those, and its indices don't say which. Without the LO–TO splitting, its longitudinal modes may be too low at ζ = 0, and any interpolated point is less sure.", "The values leave out spin–orbit coupling.", "The remaining notes are on the crystal's structure and ground state.", "With spin–orbit coupling a gap in r²SCAN is usually too narrow, so it needn't be nearer the real one than the gap without.", "r²SCAN can choose the wrong magnetic order, or give one to a crystal that really has none."], "caution": "Some of these results are doubtful; see the notes after them.", "structure": {"cell": {"a": 4.551, "c": 7.237}, "sites": [["Li", "1a", 0, 0, 0], ["Li", "2d", "1/3", "2/3", 0.1466], ["Gd", "1b", 0, 0, 0.5], ["Sb", "2d", "1/3", "2/3", 0.7503]], "relaxed_in": "r²SCAN", "starting_structure": "a calculated one, made by putting other elements into a structure from the Materials Project or the Crystallography Open Database and relaxing it with the learned potential PET-OMat"}, "values": {"has_imaginary_modes": false, "highest_frequency_cm-1": 404, "optical_frequencies_at_gamma_cm-1": [94, 94, 98, 99, 113, 123, 206, 206, 240, 279, 291, 373, 373, 390, 390], "frequencies_at_zone_boundary_cm-1": {"A": [44, 44, 76, 76, 77, 97, 105, 105, 150, 208, 208, 244, 284, 315, 373, 373, 391, 391], "L": [63, 69, 85, 90, 91, 96, 118, 127, 129, 193, 200, 205, 285, 314, 368, 387, 396, 403], "M": [71, 79, 83, 91, 93, 96, 109, 127, 128, 195, 200, 206, 281, 308, 368, 381, 397, 403]}, "dispersion_cm-1": {"(ζ, 0, 0)": {"ζ = 0": [0, 0, 0, 94, 94, 98, 99, 113, 123, 206, 206, 240, 279, 291, 373, 373, 390, 390], "ζ = 1/8*": [26, 27, 46, 90, 94, 100, 102, 112, 123, 205, 205, 235, 284, 289, 372, 376, 390, 391], "ζ = 1/4*": [50, 52, 78, 84, 97, 101, 107, 112, 124, 203, 205, 220, 285, 295, 370, 379, 394, 394], "ζ = 3/8*": [68, 69, 84, 84, 99, 99, 107, 121, 127, 201, 203, 206, 282, 305, 368, 380, 396, 400], "ζ = 1/2": [71, 79, 83, 91, 93, 96, 109, 127, 128, 195, 200, 206, 281, 308, 368, 381, 397, 403]}, "(ζ, ζ, 0)": {"ζ = 0": [0, 0, 0, 94, 94, 98, 99, 113, 123, 206, 206, 240, 279, 291, 373, 373, 390, 390], "ζ = 1/6*": [48, 65, 81, 91, 93, 103, 109, 112, 124, 201, 205, 215, 285, 296, 374, 379, 388, 399], "ζ = 1/4*": [64, 78, 83, 92, 102, 108, 110, 118, 123, 196, 202, 205, 285, 297, 378, 383, 390, 402], "ζ = 1/3*": [70, 78, 78, 106, 108, 108, 114, 117, 117, 194, 202, 202, 290, 290, 379, 388, 397, 397], "ζ = 1/2": [71, 79, 83, 91, 93, 96, 109, 127, 128, 195, 200, 206, 281, 308, 368, 381, 397, 403]}, "(0, 0, ζ)": {"ζ = 0": [0, 0, 0, 94, 94, 98, 99, 113, 123, 206, 206, 240, 279, 291, 373, 373, 390, 390], "ζ = 1/8*": [15, 15, 25, 90, 91, 100, 101, 116, 123, 206, 206, 241, 279, 295, 373, 373, 390, 390], "ζ = 1/4*": [28, 28, 48, 85, 85, 103, 103, 112, 133, 207, 207, 242, 282, 304, 373, 373, 391, 391], "ζ = 3/8*": [39, 39, 67, 79, 79, 103, 105, 105, 145, 208, 208, 243, 283, 312, 373, 373, 391, 391], "ζ = 1/2": [44, 44, 76, 76, 77, 97, 105, 105, 150, 208, 208, 244, 284, 315, 373, 373, 391, 391]}}, "density_of_states": {"bin_width_cm-1": 25, "percent_of_modes": [0, 2, 10, 16, 18, 4, 0, 4, 12, 1, 0, 8, 3, 0, 4, 15, 3]}, "mean_frequency_cm-1": 200, "mean_frequency_by_element_cm-1": {"Li": 300, "Gd": 90, "Sb": 104}, "debye_temperature_of_the_mean_frequency_K": 383, "widest_gap_cm-1": 53, "branch_groups": [{"branches": 9, "range_cm-1": [0, 150], "kinetic_energy_percent": {"Sb": 64, "Gd": 33}}, {"branches": 3, "range_cm-1": [190, 244], "kinetic_energy_percent": {"Li": 94}}, {"branches": 2, "range_cm-1": [279, 315], "kinetic_energy_percent": {"Li": 98}}, {"branches": 4, "range_cm-1": [368, 404], "kinetic_energy_percent": {"Li": 98}}], "zero_point_energy_meV_per_atom": 37.2, "vibrational_free_energy_meV_per_atom": {"50 K": 37, "100 K": 33, "200 K": 14, "298 K": -14, "600 K": -144, "1000 K": -373}, "vibrational_entropy_J_per_K_mol_atoms": {"50 K": 3.9, "100 K": 11.4, "200 K": 23.5, "298 K": 32.1, "600 K": 48.7, "1000 K": 61.2}, "isochoric_heat_capacity_J_per_K_mol_atoms": {"50 K": 7.5, "100 K": 14.2, "200 K": 20.4, "298 K": 22.6, "600 K": 24.3, "1000 K": 24.7}, "isochoric_specific_heat_at_298_K_J_per_g_K": 0.322, "mean_on_site_force_constant_N_per_m": {"Li": 40, "Gd": 83, "Sb": 90}, "rms_displacement_along_one_axis_at_298_K_Å": {"Li": 0.143, "Gd": 0.09, "Sb": 0.09}, "rms_displacement_along_one_axis_at_0_K_Å": {"Li": 0.096, "Gd": 0.037, "Sb": 0.039}, "rms_displacement_by_axis_at_298_K_Å": {"Li": {"c": 0.153, "perpendicular to c": 0.137}, "Gd": {"c": 0.087, "perpendicular to c": 0.092}, "Sb": {"c": 0.094, "perpendicular to c": 0.088}}}, "ground_state": {"method": "r²SCAN", "program": "dft", "energy_above_hull_meV_per_atom": 0, "magnetic_order": "antiferromagnetic"}, "notes_on_the_results": {"notes": ["With so small a gap the electrons are smeared by 0.15 eV, as a metal's are, which can put some of them across it.", "The band gap in r²SCAN is too small for Born charges, so the LO–TO splitting is left out near Γ, and the top of each band of modes may be too low. So may the highest frequency, and any gap between the bands may be too wide or not be real.", "The zone's boundary is listed only where a wave doubles the cell. The softest mode there has 53% of its kinetic energy on Gd and 46% on Sb, and moves the atoms mostly perpendicular to c. Gd moves furthest.", "The forces are those of its calculated antiferromagnetic order at 0 K.", "The remaining notes are on the crystal's structure and ground state.", "In r²SCAN, a gap as narrow as this crystal's is often half the real one, or less."]}, "run_times": {"this_property": ["r²SCAN single point, 58 runs (spin-polarised): from 19 s (12 atoms, 384 k-points) to 2.8 min (24 atoms, 192 k-points) on 16 vCPUs, summing to 88 min.", "phonopy, phonon spectrum and thermal properties from given force constants (6 atoms): 2 s on 4 vCPUs (AMD EPYC).", "phonopy, phonon density of states from given force constants (6 atoms): 2 s on 4 vCPUs (AMD EPYC).", "phonopy, phonon dispersion from given force constants (6 atoms): 2 s on 4 vCPUs (AMD EPYC).", "Together these used 23 vCPU-hours."]}}